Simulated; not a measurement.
{"formula": "Cd5TeS4", "space_group": "R3m", "property": "Seebeck coefficient against doping and temperature", "of": {"carriers": "holes"}, "method": {"name": "Boltzmann equation at a constant relaxation time, on r²SCAN's bands with spin–orbit coupling and without rVV10", "program": "The DFT code and BoltzTraP2 26.3.1", "known_error": "In our tests on six undoped semimetals at 300 K, it had the wrong sign in four, and missed the measured coefficients by 9 to 177 μV/K. In later tests with the DFT code on ScAs and WSi₂, whose bands overlap by over 1 eV, it had the right signs, and missed their small coefficients by up to 7 μV/K. In our tests on 18 doped crystals with gaps under 1 eV in r²SCAN, it missed 76 measured coefficients by 24 μV/K in the median, and nine in ten by under 100. Our checks add no k-points between the lines that a note describes, so a value can occasionally be off by several times what they show, above all where many bands cross near an edge, as in a supercell."}, "notes": ["The undoped values hang on the gap, and the coefficient above all on the assumption that electrons and holes have the same relaxation time.", "Each mass is that of one parabolic band with as many holes and the same conductivity or Seebeck coefficient. Those are of the holes alone, and count the undoped crystal's own among them.", "While one sign of carrier conducts, the coefficient depends on how the relaxation time changes with energy, and not on its length. The second set of values has scattering in proportion to the density of states, which in doped crystals missed measurements by more, nearly always falling short, and sometimes had the wrong sign.", "Doping only moves the Fermi level in the static crystal's bands, which is crude at 10²¹ per cm³. Phonon drag and polarons are left out, and whether the crystal can be so doped or so heated isn't calculated.", "The remaining notes are on the crystal's structure and ground state.", "With spin–orbit coupling a gap in r²SCAN+rVV10 is usually too narrow, so it needn't be nearer the real one than the gap without."], "caution": "Some of these results are doubtful; see the notes after them.", "values": {"net_doping_per_cm3": [1e+18, 1e+19, 1e+20, 1e+21], "seebeck_coefficient_microvolt_per_K": {"300 K": [3, 118, 40, null], "600 K": [-38, 32, 77, null], "900 K": [-55, -20, 94, null]}, "seebeck_coefficient_with_scattering_by_density_of_states_microvolt_per_K": {"300 K": [null, -33, 17, null], "600 K": [-83, -75, 22, null], "900 K": [-84, -84, -7, null]}, "seebeck_coefficient_by_axis_microvolt_per_K": {"a": {"300 K": [42, 133, 40, null], "600 K": [4, 71, 78, null], "900 K": [-16, 22, 102, null]}, "c": {"300 K": [-181, -179, -60, null], "600 K": [-188, -217, -234, null], "900 K": [-187, -205, -316, null]}}, "conductivity_over_relaxation_time_1e18_per_ohm_m_s": {"300 K": [0.66, 0.98, 5.2, null], "600 K": [1.6, 1.6, 4.8, null], "900 K": [2.7, 2.6, 4.6, null]}, "conductivity_over_relaxation_time_by_axis_1e18_per_ohm_m_s": {"a": {"300 K": [0.81, 1.4, 7.7, null], "600 K": [1.9, 2.1, 7.2, null], "900 K": [3.2, 3.2, 6.8, null]}, "c": {"300 K": [0.34, 0.14, 0.045, null], "600 K": [1.0, 0.66, 0.077, null], "900 K": [1.9, 1.5, 0.25, null]}}, "undoped_seebeck_coefficient_microvolt_per_K": {"300 K": -22, "600 K": -45, "900 K": -59}, "undoped_seebeck_coefficient_with_scattering_by_density_of_states_microvolt_per_K": {"300 K": null, "600 K": -83, "900 K": -84}, "undoped_seebeck_coefficient_by_axis_microvolt_per_K": {"a": {"300 K": 16, "600 K": -5, "900 K": -20}, "c": {"300 K": -174, "600 K": -185, "900 K": -185}}, "undoped_conductivity_over_relaxation_time_1e18_per_ohm_m_s": {"300 K": 0.67, "600 K": 1.6, "900 K": 2.8}, "undoped_conductivity_over_relaxation_time_by_axis_1e18_per_ohm_m_s": {"a": {"300 K": 0.8, "600 K": 1.9, "900 K": 3.2}, "c": {"300 K": 0.4, "600 K": 1.1, "900 K": 1.9}}, "undoped_carriers_of_each_sign_per_cm3": {"300 K": 2.5e+18, "600 K": 7.5e+18, "900 K": 1.5e+19}, "fermi_level_below_the_valence_band_top_eV": {"300 K": [-0.03, 0.01, 0.16, null], "600 K": [-0.06, -0.02, 0.15, null], "900 K": [-0.08, -0.05, 0.12, null]}, "conductivity_mass_in_electron_masses": {"300 K": [0.34, 0.36, 0.54, null], "600 K": [0.43, 0.45, 0.59, null], "900 K": [0.53, 0.54, 0.66, null]}, "seebeck_mass_in_electron_masses": {"300 K": [0.4, 0.38, 0.29, null], "600 K": [0.35, 0.34, 0.3, null], "900 K": [0.33, 0.33, 0.32, null]}, "highest_power_factor_over_relaxation_time_1e10_W_per_m_K2_s": {"300 K": 2.0, "600 K": 3.1, "900 K": 6.1}, "doping_at_that_power_factor_per_cm3": {"300 K": 2e+19, "600 K": 6e+19, "900 K": 6e+20}, "seebeck_coefficient_at_that_power_factor_microvolt_per_K": {"300 K": 108, "600 K": 95, "900 K": 63}, "with_a_coefficient_of_at_least_100_microvolt_per_K": {"highest_power_factor_over_relaxation_time_1e10_W_per_m_K2_s": {"600 K": 3.1}, "doping_at_that_power_factor_per_cm3": {"600 K": 5e+19}, "seebeck_coefficient_at_that_power_factor_microvolt_per_K": {"600 K": 100}}, "gap_of_these_bands_eV": 0.0}, "structure": {"cell": {"a": 4.226, "c": 51.896}, "sites": [["Cd", "3a", 0, 0, 0], ["Cd", "3a", 0, 0, 0.1909], ["Cd", "3a", 0, 0, 0.3966], ["Cd", "3a", 0, 0, 0.5883], ["Cd", "3a", 0, 0, 0.7938], ["Te", "3a", 0, 0, 0.6425], ["S", "3a", 0, 0, 0.0485], ["S", "3a", 0, 0, 0.2399], ["S", "3a", 0, 0, 0.4456], ["S", "3a", 0, 0, 0.8427]], "relaxed_in": "r²SCAN+rVV10", "starting_structure": "a calculated one from the Alexandria database"}, "ground_state": {"method": "r²SCAN+rVV10", "program": "dft", "energy_above_hull_meV_per_atom": 33, "magnetic_order": "none"}, "notes_on_the_results": {"notes": ["The undoped crystal's own electrons and holes change the coefficient by 10 μV/K or more up to 10¹⁹ per cm³ at 300 K, up to 10¹⁹ at 600 K and up to 10²⁰ at 900 K, and the second set's often at heavier doping and lower temperature too. Those values, of which some even have their sign reversed, hang on the gap, and on giving electrons and holes the same relaxation time. r²SCAN can close a real gap. HSE06 gives these bands a gap of 0.31 eV.", "The bands have next to no gap or overlap, against a gap of 0.21 eV without spin–orbit coupling. A narrow gap or an overlap can change much with the method, and these results with it.", "The sums count the calculated bands' states within 1.2 eV of the band edges, with BoltzTraP2's limit on the Fermi function's argument (fd._FD_XMAX) set to 60. For the second set, our script finds the mean squared velocity at each energy in bins of 0.005 meV, on up to eight randomly shifted k-meshes.", "BoltzTraP2 interpolated the bands from 268 k-points that symmetry leaves distinct, and misses further points near the edges by about 2 meV. The crystal's lattice planes lie up to 17.3 Å apart, so each k-point near a band edge was put on a line of 16 across the zone, at right angles to those planes. As a check, the sums were repeated with lines of half as many, and with a Fourier series that is smoother from one line to the next, and on a coarser mesh of the interpolated bands, each time with other random shifts. That changes the given tables of Seebeck coefficients and conductivities by 4% or less, with a coefficient's size taken as at least 86 μV/K and at most 500. Any that it changes by over 5%, or doesn't give, is null, as is an axis's coefficient wherever its conductivity is. So is any mass or power factor that rests on one, or itself changes by over 10%, or whose best doping isn't settled.", "A Seebeck coefficient is also null where the Fermi level would lie over 0.5 eV beyond the gap, which wasn't calculated.", "The values without an axis are for grains of all orientations side by side. It can conduct under 5% as well along c as it does at best, so the coefficient there is of little use, and a few carriers of the other sign can set it.", "The highest power factor is sought among the dopings of 10¹⁷ to 10²¹ per cm³ that give the coefficient the carriers' own sign, and leave the Fermi level within 0.5 eV of the gap. At 900 K it is still rising at one of those limits. At 600 and 900 K its coefficient is under 100 μV/K in size, so the carriers' own conduction of heat would leave a poor thermoelectric.", "The remaining notes are on the crystal's structure and ground state.", "Another structure of this formula, one from the Materials Project in space group I-4m2, lies 10 meV per atom below the crystal.", "In r²SCAN+rVV10, a gap as narrow as this crystal's is often half the real one, or less."]}, "run_times": {"this_property": ["r²SCAN single point, 2 runs (10 atoms): 9 s (49 k-points) and 15 s (169 k-points) on 4 vCPUs (AMD EPYC).", "r²SCAN single point with band energies, 2 runs (10 atoms, 121 k-points): 14 s (bands at 3 k-points) and 29 s (bands at 60 k-points) on 4 vCPUs (AMD EPYC).", "r²SCAN+SOC single point with band energies, 4 runs (10 atoms, 100 k-points): from 13 s (bands at 3 k-points) to 40 s (bands at 21 k-points) on 16 vCPUs (Intel Xeon), summing to 1.8 min.", "r²SCAN+SOC single point with band energies (10 atoms, 100 k-points, bands at 217 k-points): 75 s on 16 vCPUs (Intel Xeon).", "BoltzTraP2, band interpolation and Boltzmann transport, 4 runs (10 atoms, 8 bands): from 11 s to 18 s (both of those: 268 irreducible k-points) on 4 vCPUs (AMD EPYC), summing to 59 s.", "Together these used 57 vCPU-minutes."]}}